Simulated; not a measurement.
{"formula": "RbCeMnSe3", "space_group": "Cmcm", "property": "a calculation that gave no result", "of": {"calculation": "magnetocrystalline anisotropy", "settings": {"functional": "r2SCAN", "self-consistent": false}}, "method": {"name": "magnetocrystalline anisotropy, for the crystal as relaxed in r²SCAN+rVV10", "program": "dft"}, "notes": ["The remaining notes are on the crystal's structure and ground state.", "r²SCAN leaves the 4f electron of trivalent Ce at the Fermi level, which can make an insulator a metal. A partly filled 4f shell has several states in r²SCAN, and a calculation can end in one that is up to 0.1 eV per atom above the lowest.", "r²SCAN+rVV10 can choose the wrong magnetic order, or give one to a crystal that really has none."], "caution": "The crystal's structure or ground state is in some doubt; see the notes after the results.", "structure": {"cell": {"a": 4.314, "b": 14.821, "c": 11.441}, "sites": [["Rb", "4c", 0, 0.2572, 0.25], ["Ce", "4a", 0, 0, 0], ["Mn", "4c", 0, 0.5375, 0.25], ["Se", "4c", 0, 0.9408, 0.25], ["Se", "8f", 0, 0.372, 0.567]], "relaxed_in": "r²SCAN+rVV10", "starting_structure": "a calculated one from the Alexandria database"}, "ground_state": {"method": "r²SCAN+rVV10", "program": "dft", "energy_above_hull_meV_per_atom": 15, "magnetic_order": "antiferromagnetic"}, "notes_on_the_results": {"notes": ["The anisotropy is not settled, since the spins' response to spin–orbit coupling comes out unstable. An unstable response may be the method's fault, or the calculated collinear order may be no minimum.", "The remaining notes are on the crystal's structure and ground state.", "Beside the open 4f shell of trivalent Ce, the gap in r²SCAN+rVV10 usually opens at the 4f levels, and one of this size was typically a third of HSE06's in our tests."]}, "run_times": {"this_calculation": ["r²SCAN single point with force-theorem magnetic anisotropy, stopped by an error, 3 runs (24 atoms, 24 k-points, spin-polarised): 7.2 to 12 min each on 16 vCPUs (Intel Xeon), summing to 31 min."]}}